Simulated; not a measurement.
{"formula": "LiHoS2", "space_group": "R-3m", "property": "elastic stiffness", "method": {"name": "r²SCAN, from the stresses under strains of about 1% with the atoms relaxed, at 0 K", "program": "our DFT code", "known_error": "In our tests of r²SCAN on semiconductors and insulators without moments, the bulk modulus was typically 6% from the measured one (167 crystals), and the shear modulus 4%, mostly too high (57)."}, "notes": ["The constants are the independent ones, in Voigt's notation, with x along a and y in the plane of a and b.", "The first three moduli are a polycrystal's, as Hill's means of Reuss's and Voigt's bounds, and they give the sound speeds and the Debye temperature. The hydrostatic bulk modulus is a single crystal's, in the limit of zero pressure. The minimum conductivity is Cahill's estimate of what vibrations alone would carry in the same solid fully disordered, at high temperature, and isn't the crystal's.", "An elastically stable crystal can still have unstable vibrations.", "With 4f held in the core, any softening from those electrons' order or their response to a strain is left out. In our tests on 19 such crystals of trivalent lanthanides, eight of them elements, the bulk modulus was typically 4% from the measured one.", "The remaining notes are on the crystal's structure and ground state.", "Ho is calculated as trivalent, with its 4f electrons held in the core, so their moment and levels are left out. Its PAW file is pslibrary's, regenerated with an added f projector that was set by agreement with VASP.", "The gap in r²SCAN is usually too narrow, but the 4f levels that are left out, above all Pr's and Tb's, can really lie inside a wide gap, and make the real one narrower still."], "caution": "The crystal's structure or ground state is in some doubt; see the notes after the results.", "values": {"bulk_modulus_GPa": 52.6, "shear_modulus_GPa": 32.4, "young_modulus_GPa": 80.7, "poisson_ratio": 0.24, "elastically_stable": true, "elastic_constants_GPa": {"C11": 125, "C12": 33.1, "C13": 22.7, "C33": 80.6, "C44": 22.2, "C14": -5.8}, "density_g_per_cm3": 4.87, "hydrostatic_bulk_modulus_GPa": 51.2, "bulk_modulus_bounds_GPa": [51.2, 54.1], "shear_modulus_bounds_GPa": [30.1, 34.8], "universal_anisotropy_index": 0.83, "bulk_over_shear_modulus": 1.62, "young_moduli_along_x_y_z_GPa": [110, 110, 74.1], "linear_compressibilities_along_x_y_z_per_TPa": [4.96, 4.96, 9.61], "longitudinal_sound_speed_km_per_s": 4.44, "transverse_sound_speed_km_per_s": 2.58, "mean_sound_speed_km_per_s": 2.86, "debye_temperature_K": 313, "minimum_lattice_thermal_conductivity_W_per_m_K": 0.72}, "structure": {"cell": {"a": 3.883, "c": 18.489}, "sites": [["Li", "3a", 0, 0, 0], ["Ho", "3b", 0, 0, 0.5], ["S", "6c", 0, 0, 0.2495]], "relaxed_in": "r²SCAN", "starting_structure": "a calculated one from the Materials Project"}, "ground_state": {"method": "r²SCAN", "program": "our DFT code", "energy_above_hull_meV_per_atom": 0, "magnetic_order_without_4f_moments": "none"}, "notes_on_the_results": {"notes": ["The remaining notes are on the crystal's structure and ground state.", "Only estimates put some other structures of this formula higher, so one may still be lower. They rest partly on a stored DFT result in VASP's r²SCAN+rVV10, shifted by a fit to the scale of our DFT code's r²SCAN, and partly on a structure that a learned potential relaxed, and DFT didn't."]}, "run_times": {"this_property": ["Our DFT code, r²SCAN relaxation in a fixed cell for the elastic constants, 5 runs (4 atoms, 256 k-points): from 6 s (1 step) to 19 s (3 steps) on 4 vCPUs (AMD EPYC), summing to 55 s."]}}